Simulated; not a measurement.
{"formula": "RaLa3Sc4O11(OH)", "space_group": "Pm", "property": "electric field gradients and quadrupole couplings", "method": {"name": "r²SCAN", "program": "dft", "known_error": "In our tests on 74 crystals, 83 quadrupole couplings of various elements lay typically 10% from the measured ones, and within 25% four times in five, though small ones can be far off."}, "notes": ["The gradients are for atoms at rest. Vzz is the tensor's principal value of largest size. A coupling is the size of eQVzz/h, for the isotope's tabulated quadrupole moment Q (Stone, IAEA, INDC(NDS)-0833, 2021). A site's number counts its element's sites in the structure's order.", "We haven't compared a gradient at Ra with measurement, so the known error doesn't cover it.", "Our tests had no ²H. Where water or a CH₃, NH₃ or NH₄ group turns, a measured coupling is an average, and can be far smaller.", "The values leave out spin–orbit coupling.", "The remaining notes are on the crystal's structure and ground state.", "Nearly all the compounds of Ra from which the hull is built are copies of like elements' compounds, so a missing competing phase is likelier than usual.", "The gap in r²SCAN is typically 20 to 30% too narrow, by our tests."], "caution": "Some of these results are doubtful; see the notes after them.", "structure": {"cell": {"a": 5.772, "b": 8.224, "c": 5.846, "beta": 91.09}, "sites": [["Ra", "1a", 0.0001, 0, 0.0013], ["La", "1a", 0.4866, 0, 0.4672], ["La", "1b", 0.5183, 0.5, 0.5423], ["La", "1b", 0.9894, 0.5, 0.0624], ["Sc", "2c", 0.0098, 0.2527, 0.5228], ["Sc", "2c", 0.4995, 0.2693, 0.0147], ["O", "1a", 0.546, 0, 0.0352], ["O", "1a", 0.8987, 0, 0.5105], ["O", "1b", 0.1032, 0.5, 0.5025], ["O", "1b", 0.3959, 0.5, 0.9686], ["O", "2c", 0.2407, 0.2248, 0.2466], ["O", "2c", 0.3074, 0.191, 0.7236], ["O", "2c", 0.7304, 0.3089, 0.2905], ["O", "2c", 0.7866, 0.3112, 0.7982], ["H", "1a", 0.4372, 0, 0.9061]], "relaxed_in": "r²SCAN", "starting_structure": "a guess, made by putting other elements into another crystal's structure, with its cell estimated from like compounds, by learned potentials and a fit to DFT's volumes"}, "values": {"sites": {"Ra": {"Vzz_1e21_V_per_m2": -13.2, "asymmetry": 0.22}, "La1": {"Vzz_1e21_V_per_m2": -9.91, "asymmetry": 0.32, "isotope": "139La", "quadrupole_coupling_size_MHz": 49.4, "highest_NQR_line_MHz": 10.5}, "La2": {"Vzz_1e21_V_per_m2": -13.7, "asymmetry": 0.24, "isotope": "139La", "quadrupole_coupling_size_MHz": 68.0, "highest_NQR_line_MHz": 14.5}, "La3": {"Vzz_1e21_V_per_m2": -7.14, "asymmetry": 0.93, "isotope": "139La", "quadrupole_coupling_size_MHz": 35.6, "highest_NQR_line_MHz": 6.91}, "Sc1": {"Vzz_1e21_V_per_m2": -1.15, "asymmetry": 0.94, "Vzz_axis": "at 85° to its shortest bond (to O)", "isotope": "45Sc", "quadrupole_coupling_size_MHz": 6.14, "highest_NQR_line_MHz": 1.19}, "Sc2": {"Vzz_1e21_V_per_m2": 2.25, "asymmetry": 0.61, "Vzz_axis": "towards a neighbouring O", "isotope": "45Sc", "quadrupole_coupling_size_MHz": 12.0, "highest_NQR_line_MHz": 2.46}, "O1": {"Vzz_1e21_V_per_m2": 11.4, "asymmetry": 0.17, "isotope": "17O", "quadrupole_coupling_size_MHz": 7.08, "highest_NQR_line_MHz": 2.11}, "O2": {"Vzz_1e21_V_per_m2": 0.47, "asymmetry": 0.6, "isotope": "17O", "quadrupole_coupling_size_MHz": 0.294, "highest_NQR_line_MHz": 0.083}, "O3": {"Vzz_1e21_V_per_m2": 1.46, "asymmetry": 0.23, "isotope": "17O", "quadrupole_coupling_size_MHz": 0.904, "highest_NQR_line_MHz": 0.268}, "O4": {"Vzz_1e21_V_per_m2": 1.33, "asymmetry": 0.57, "isotope": "17O", "quadrupole_coupling_size_MHz": 0.822, "highest_NQR_line_MHz": 0.234}, "O5": {"Vzz_1e21_V_per_m2": 2.17, "asymmetry": 0.36, "isotope": "17O", "quadrupole_coupling_size_MHz": 1.34, "highest_NQR_line_MHz": 0.393}, "O6": {"Vzz_1e21_V_per_m2": 0.9, "asymmetry": 0.54, "isotope": "17O", "quadrupole_coupling_size_MHz": 0.555, "highest_NQR_line_MHz": 0.158}, "O7": {"Vzz_1e21_V_per_m2": 1.04, "asymmetry": 0.7, "isotope": "17O", "quadrupole_coupling_size_MHz": 0.643, "highest_NQR_line_MHz": 0.179}, "O8": {"Vzz_1e21_V_per_m2": 1.27, "asymmetry": 0.4, "isotope": "17O", "quadrupole_coupling_size_MHz": 0.785, "highest_NQR_line_MHz": 0.229}, "H": {"Vzz_1e21_V_per_m2": 3.79, "asymmetry": 0.04, "isotope": "2H", "quadrupole_coupling_size_MHz": 0.262, "highest_NQR_line_MHz": 0.199}}}, "ground_state": {"method": "r²SCAN", "program": "dft", "energy_above_hull_meV_per_atom": 46, "magnetic_order": "none"}, "notes_on_the_results": {"notes": ["Where the asymmetry is near 1, Vzz's sign and axis say little."]}, "run_times": {"this_property": ["r²SCAN single point with electric field gradients (21 atoms, 150 k-points): 17 s on 16 vCPUs (Intel Xeon)."]}}